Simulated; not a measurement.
{"series": "Core levels after adsorption of HNMe2 on monoclinic HfO₂(001)", "what_changes": "how the surface is ended", "about": "These values are gathered from the members' own records, and the series may have further members that aren't given here. A pair of members is compared in the methods that have both. The methods disagree on it if two put it in opposite orders, each by more than any stated margin, and it's otherwise too close to tell if one is within that margin. Signs are counted likewise. A percentage is null where the mean size is within the margin. Agreement between methods doesn't show that they're right.", "quantities": [{"quantity": "N 1s binding energy from the clean face's vacuum level, in eV", "methods_and_checks": ["Plane-wave PAW DFT in VASP 6.6.1, as the difference of total energies with and without a core hole, corrected on a surface for the hole's periodic images. Each functional takes the same structure, which r²SCAN+rVV10 in our DFT code relaxed, mostly from a learned potential's proposal. Each element's binding energies are tied to one measured line, so the functionals' agreement on their size shows little, and it's their changes between members that test them. The runs have a frozen core, and on our test molecules r²SCAN's 2p shifts of Al, Si, P and S were on average 6 to 7% larger than all-electron PySCF's, by up to 0.6 eV, and some metals' were off by as large a share or more. A small shift whose initial- and final-state parts nearly cancel can be off by a larger one. A member with unlike atoms of an element gives the sort that its note names. Unless the quantity names an element, that atom can be of another element from one member to the next, as the one that binds comes first. Outside metals each face has its own zero, its vacuum level, so a change of binding energy between faces includes that of their potentials, and spectra wouldn't show it as it stands. Members can differ in their site and coverage, and their own records have the known errors."], "members": [{"member": "bare monoclinic HfO₂(001)", "note": "1s of N in HNMe2, bonded to H and 2 C, and to Hf of the surface; its sort is unchecked against measurements", "r²SCAN": 405.86, "HSE06": 405.96, "PBEsol": 405.91}, {"member": "fluorinated monoclinic HfO₂(001), with 7.6 bridging F per nm²", "note": "1s of N in HNMe2, bonded to H and 2 C, and to Hf of the surface; its sort is unchecked against measurements", "r²SCAN": 405.6, "HSE06": 405.69, "PBEsol": 405.65}, {"member": "hydroxylated monoclinic HfO₂(001), with 7.6 bridging OH per nm²", "note": "1s of N in HNMe2, bonded to H and 2 C, and to Hf of the surface; its sort is unchecked against measurements", "r²SCAN": 404.91, "HSE06": 405.0, "PBEsol": 404.96}], "agreement": {"margin": 0.1, "all methods": {"on_each_member's_sign": {"agree": 3, "disagree": 0}, "on_each_pair's_order": {"agree": 3, "disagree": 0}}, "HSE06 against r²SCAN": {"on_each_member's_sign": {"agree": 3, "disagree": 0}, "on_each_pair's_order": {"agree": 3, "disagree": 0}, "mean_difference": 0.0933, "mean_absolute_difference_as_percent_of_the_mean_size": 0.0, "mean_absolute_difference_in_changes_between_members_as_percent_of_their_mean_size": 1.1}, "PBEsol against r²SCAN": {"on_each_member's_sign": {"agree": 3, "disagree": 0}, "on_each_pair's_order": {"agree": 3, "disagree": 0}, "mean_difference": 0.05, "mean_absolute_difference_as_percent_of_the_mean_size": 0.0, "mean_absolute_difference_in_changes_between_members_as_percent_of_their_mean_size": 0.0}}}, {"quantity": "shift from free HNMe2's N bonded to H and 2 C, in eV", "methods_and_checks": ["Plane-wave PAW DFT in VASP 6.6.1, as the difference of total energies with and without a core hole, corrected on a surface for the hole's periodic images. Each functional takes the same structure, which r²SCAN+rVV10 in our DFT code relaxed, mostly from a learned potential's proposal. Each element's binding energies are tied to one measured line, so the functionals' agreement on their size shows little, and it's their changes between members that test them. The runs have a frozen core, and on our test molecules r²SCAN's 2p shifts of Al, Si, P and S were on average 6 to 7% larger than all-electron PySCF's, by up to 0.6 eV, and some metals' were off by as large a share or more. A small shift whose initial- and final-state parts nearly cancel can be off by a larger one. A member with unlike atoms of an element gives the sort that its note names. Unless the quantity names an element, that atom can be of another element from one member to the next, as the one that binds comes first. Outside metals each face has its own zero, its vacuum level, so a change of binding energy between faces includes that of their potentials, and spectra wouldn't show it as it stands. Members can differ in their site and coverage, and their own records have the known errors."], "members": [{"member": "bare monoclinic HfO₂(001)", "note": "1s of N in HNMe2, bonded to H and 2 C, and to Hf of the surface; counted from free HNMe2's N bonded to H and 2 C; its sort is unchecked against measurements", "r²SCAN": 1.0, "HSE06": 1.08, "PBEsol": 0.95}, {"member": "fluorinated monoclinic HfO₂(001), with 7.6 bridging F per nm²", "note": "1s of N in HNMe2, bonded to H and 2 C, and to Hf of the surface; counted from free HNMe2's N bonded to H and 2 C; its sort is unchecked against measurements", "r²SCAN": 0.74, "HSE06": 0.81, "PBEsol": 0.68}, {"member": "hydroxylated monoclinic HfO₂(001), with 7.6 bridging OH per nm²", "note": "1s of N in HNMe2, bonded to H and 2 C, and to Hf of the surface; counted from free HNMe2's N bonded to H and 2 C; its sort is unchecked against measurements", "r²SCAN": 0.05, "HSE06": 0.12, "PBEsol": -0.01}], "agreement": {"margin": 0.1, "all methods": {"on_each_member's_sign": {"agree": 2, "disagree": 0, "too_close_to_tell": 1}, "on_each_pair's_order": {"agree": 3, "disagree": 0}}, "HSE06 against r²SCAN": {"on_each_member's_sign": {"agree": 2, "disagree": 0, "too_close_to_tell": 1}, "on_each_pair's_order": {"agree": 3, "disagree": 0}, "mean_difference": 0.0733, "mean_absolute_difference_as_percent_of_the_mean_size": 12.3, "mean_absolute_difference_in_changes_between_members_as_percent_of_their_mean_size": 1.1}, "PBEsol against r²SCAN": {"on_each_member's_sign": {"agree": 2, "disagree": 0, "too_close_to_tell": 1}, "on_each_pair's_order": {"agree": 3, "disagree": 0}, "mean_difference": -0.0567, "mean_absolute_difference_as_percent_of_the_mean_size": 9.5, "mean_absolute_difference_in_changes_between_members_as_percent_of_their_mean_size": 1.1}}}, {"quantity": "C 1s binding energy from the clean face's vacuum level, in eV", "methods_and_checks": ["Plane-wave PAW DFT in VASP 6.6.1, as the difference of total energies with and without a core hole, corrected on a surface for the hole's periodic images. Each functional takes the same structure, which r²SCAN+rVV10 in our DFT code relaxed, mostly from a learned potential's proposal. Each element's binding energies are tied to one measured line, so the functionals' agreement on their size shows little, and it's their changes between members that test them. The runs have a frozen core, and on our test molecules r²SCAN's 2p shifts of Al, Si, P and S were on average 6 to 7% larger than all-electron PySCF's, by up to 0.6 eV, and some metals' were off by as large a share or more. A small shift whose initial- and final-state parts nearly cancel can be off by a larger one. A member with unlike atoms of an element gives the sort that its note names. Unless the quantity names an element, that atom can be of another element from one member to the next, as the one that binds comes first. Outside metals each face has its own zero, its vacuum level, so a change of binding energy between faces includes that of their potentials, and spectra wouldn't show it as it stands. Members can differ in their site and coverage, and their own records have the known errors."], "members": [{"member": "bare monoclinic HfO₂(001)", "note": "1s of C in HNMe2, bonded to 3 H and N; its sort is unchecked against measurements", "r²SCAN": 291.55, "HSE06": 291.59, "PBEsol": 291.47}, {"member": "fluorinated monoclinic HfO₂(001), with 7.6 bridging F per nm²", "note": "1s of C in HNMe2, bonded to 3 H and N; its sort is unchecked against measurements", "r²SCAN": 291.46, "HSE06": 291.51, "PBEsol": 291.38}, {"member": "hydroxylated monoclinic HfO₂(001), with 7.6 bridging OH per nm²", "note": "1s of C in HNMe2, bonded to 3 H and N; its sort is unchecked against measurements", "r²SCAN": 290.6, "HSE06": 290.65, "PBEsol": 290.53}], "agreement": {"margin": 0.1, "all methods": {"on_each_member's_sign": {"agree": 3, "disagree": 0}, "on_each_pair's_order": {"agree": 2, "disagree": 0, "too_close_to_tell": 1}}, "HSE06 against r²SCAN": {"on_each_member's_sign": {"agree": 3, "disagree": 0}, "on_each_pair's_order": {"agree": 2, "disagree": 0, "too_close_to_tell": 1}, "mean_difference": 0.0467, "mean_absolute_difference_as_percent_of_the_mean_size": 0.0, "mean_absolute_difference_in_changes_between_members_as_percent_of_their_mean_size": 1.1}, "PBEsol against r²SCAN": {"on_each_member's_sign": {"agree": 3, "disagree": 0}, "on_each_pair's_order": {"agree": 2, "disagree": 0, "too_close_to_tell": 1}, "mean_difference": -0.0767, "mean_absolute_difference_as_percent_of_the_mean_size": 0.0, "mean_absolute_difference_in_changes_between_members_as_percent_of_their_mean_size": 1.1}}}, {"quantity": "shift from free HNMe2's C bonded to 3 H and N, in eV", "methods_and_checks": ["Plane-wave PAW DFT in VASP 6.6.1, as the difference of total energies with and without a core hole, corrected on a surface for the hole's periodic images. Each functional takes the same structure, which r²SCAN+rVV10 in our DFT code relaxed, mostly from a learned potential's proposal. Each element's binding energies are tied to one measured line, so the functionals' agreement on their size shows little, and it's their changes between members that test them. The runs have a frozen core, and on our test molecules r²SCAN's 2p shifts of Al, Si, P and S were on average 6 to 7% larger than all-electron PySCF's, by up to 0.6 eV, and some metals' were off by as large a share or more. A small shift whose initial- and final-state parts nearly cancel can be off by a larger one. A member with unlike atoms of an element gives the sort that its note names. Unless the quantity names an element, that atom can be of another element from one member to the next, as the one that binds comes first. Outside metals each face has its own zero, its vacuum level, so a change of binding energy between faces includes that of their potentials, and spectra wouldn't show it as it stands. Members can differ in their site and coverage, and their own records have the known errors."], "members": [{"member": "bare monoclinic HfO₂(001)", "note": "1s of C in HNMe2, bonded to 3 H and N; counted from free HNMe2's C bonded to 3 H and N; its sort is unchecked against measurements", "r²SCAN": 0.14, "HSE06": 0.18, "PBEsol": 0.06}, {"member": "fluorinated monoclinic HfO₂(001), with 7.6 bridging F per nm²", "note": "1s of C in HNMe2, bonded to 3 H and N; counted from free HNMe2's C bonded to 3 H and N; its sort is unchecked against measurements", "r²SCAN": 0.06, "HSE06": 0.1, "PBEsol": -0.03}, {"member": "hydroxylated monoclinic HfO₂(001), with 7.6 bridging OH per nm²", "note": "1s of C in HNMe2, bonded to 3 H and N; counted from free HNMe2's C bonded to 3 H and N; its sort is unchecked against measurements", "r²SCAN": -0.8, "HSE06": -0.77, "PBEsol": -0.88}], "agreement": {"margin": 0.1, "all methods": {"on_each_member's_sign": {"agree": 1, "disagree": 0, "too_close_to_tell": 2}, "on_each_pair's_order": {"agree": 2, "disagree": 0, "too_close_to_tell": 1}}, "HSE06 against r²SCAN": {"on_each_member's_sign": {"agree": 2, "disagree": 0, "too_close_to_tell": 1}, "on_each_pair's_order": {"agree": 2, "disagree": 0, "too_close_to_tell": 1}, "mean_difference": 0.0367, "mean_absolute_difference_as_percent_of_the_mean_size": 11.0, "mean_absolute_difference_in_changes_between_members_as_percent_of_their_mean_size": 1.1}, "PBEsol against r²SCAN": {"on_each_member's_sign": {"agree": 1, "disagree": 0, "too_close_to_tell": 2}, "on_each_pair's_order": {"agree": 2, "disagree": 0, "too_close_to_tell": 1}, "mean_difference": -0.0833, "mean_absolute_difference_as_percent_of_the_mean_size": 25.0, "mean_absolute_difference_in_changes_between_members_as_percent_of_their_mean_size": 1.1}}}, {"quantity": "shift from the substrate's own line, of a surface atom that the species has changed, in eV", "methods_and_checks": ["Plane-wave PAW DFT in VASP 6.6.1, as the difference of total energies with and without a core hole, corrected on a surface for the hole's periodic images. Each functional takes the same structure, which r²SCAN+rVV10 in our DFT code relaxed, mostly from a learned potential's proposal. Each element's binding energies are tied to one measured line, so the functionals' agreement on their size shows little, and it's their changes between members that test them. The runs have a frozen core, and on our test molecules r²SCAN's 2p shifts of Al, Si, P and S were on average 6 to 7% larger than all-electron PySCF's, by up to 0.6 eV, and some metals' were off by as large a share or more. A small shift whose initial- and final-state parts nearly cancel can be off by a larger one. A member with unlike atoms of an element gives the sort that its note names. Unless the quantity names an element, that atom can be of another element from one member to the next, as the one that binds comes first. Outside metals each face has its own zero, its vacuum level, so a change of binding energy between faces includes that of their potentials, and spectra wouldn't show it as it stands. Members can differ in their site and coverage, and their own records have the known errors."], "members": [{"member": "bare monoclinic HfO₂(001)", "note": "4f7/2 of surface Hf bonded to 5 O, and to N of the species; its sort is unchecked against measurements", "r²SCAN": -0.01, "HSE06": 0.0, "PBEsol": 0.0}, {"member": "fluorinated monoclinic HfO₂(001), with 7.6 bridging F per nm²", "note": "4f7/2 of surface Hf bonded to 4 O and 2 F, and to N of the species; its sort is unchecked against measurements", "r²SCAN": -0.02, "HSE06": -0.02, "PBEsol": -0.01}, {"member": "hydroxylated monoclinic HfO₂(001), with 7.6 bridging OH per nm²", "note": "4f7/2 of surface Hf bonded to 6 O, and to N of the species; its sort is unchecked against measurements", "r²SCAN": -0.02, "HSE06": -0.02, "PBEsol": -0.02}], "agreement": {"margin": 0.1, "all methods": {"on_each_member's_sign": {"agree": 0, "disagree": 0, "too_close_to_tell": 3}, "on_each_pair's_order": {"agree": 0, "disagree": 0, "too_close_to_tell": 3}}, "HSE06 against r²SCAN": {"on_each_member's_sign": {"agree": 0, "disagree": 0, "too_close_to_tell": 3}, "on_each_pair's_order": {"agree": 0, "disagree": 0, "too_close_to_tell": 3}, "mean_difference": 0.00333, "mean_absolute_difference_as_percent_of_the_mean_size": null, "mean_absolute_difference_in_changes_between_members_as_percent_of_their_mean_size": null}, "PBEsol against r²SCAN": {"on_each_member's_sign": {"agree": 0, "disagree": 0, "too_close_to_tell": 3}, "on_each_pair's_order": {"agree": 0, "disagree": 0, "too_close_to_tell": 3}, "mean_difference": 0.00667, "mean_absolute_difference_as_percent_of_the_mean_size": null, "mean_absolute_difference_in_changes_between_members_as_percent_of_their_mean_size": null}}}]}